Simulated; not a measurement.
{"formula": "La2ZnTi2O8", "space_group": "P-4m2", "property": "refractive index and optical absorption", "method": {"name": "r²SCAN by independent particles, moved to HSE06's gap, without excitons, local fields, phonons or spin–orbit coupling", "program": "dft", "known_error": "In our tests on 54 crystals with direct gaps over 1.2 eV, it missed the refractive index measured below the gap by 3% on average, while Abbe numbers were about a quarter too high, and absorption near the edge was often only half the measured."}, "notes": ["r²SCAN misplaces the f levels of La, so the transitions from or to them are unreliable.", "The onsets share the error of HSE06's gap. In our tests on 25 oxides of early transition metals to which it gave 2 to 4 eV, HSE06 missed the measured gap, mostly an edge of absorption, by 0.4 eV on average, and was usually too wide.", "The remaining notes are on the crystal's structure and ground state.", "The gap in r²SCAN is typically 20 to 30% too narrow, by our tests."], "values": {"refractive_index_at_long_wavelengths": 2.09, "electronic_permittivity": 4.38, "refractive_index_at_589_nm": 2.15, "refractive_index_at_589_nm_by_polarisation": {"across c": 2.14, "along c": 2.16}, "birefringence_at_long_wavelengths": 0.018, "birefringence_at_589_nm": 0.013, "abbe_number": 29, "onset_of_direct_absorption_at_1_per_μm_eV": 4.19, "onset_above_band_gap_eV": 0.24, "onset_of_direct_absorption_at_10_per_μm_eV": 5.02, "direct_absorption_at_589_nm_per_μm": 0, "efficiency_of_an_ideal_solar_cell_0.5_μm_thick_by_direct_absorption_percent": 0.0}, "structure": {"cell": {"a": 3.69, "c": 12.695}, "sites": [["La", "2g", 0, 0.5, 0.3844], ["Zn", "1a", 0, 0, 0], ["Ti", "2g", 0, 0.5, 0.7942], ["O", "2e", 0, 0, 0.2454], ["O", "2f", 0.5, 0.5, 0.2502], ["O", "2g", 0, 0.5, 0.5741], ["O", "2g", 0, 0.5, 0.9353]], "relaxed_in": "r²SCAN", "starting_structure": "a calculated one from the Materials Project"}, "ground_state": {"method": "r²SCAN", "program": "dft", "energy_above_hull_meV_per_atom": 90, "magnetic_order": "none"}, "notes_on_the_results": {"notes": ["Every transition is moved up by 1.19 eV, which makes the least direct gap 4.15 eV, as in HSE06. The band gap in HSE06 is 3.94 eV, and without phonons nothing is absorbed between the two.", "The transition across r²SCAN's least direct gap, at Γ, is forbidden or nearly so: its Kane energy 2|p|²/m is under 0.01 eV. The first transition at that point whose mean Kane energy is 1 eV or more lies 0.19 eV higher.", "Some polarisation reaches 1 per μm at 4.17 eV, and at 5.01 eV all of them do, a spread of 0.84 eV. By axis, it is first reached at 4.17 eV across c and 5.01 eV along c.", "Up to 11 eV, the mean ε₂, smoothed by 0.1 eV, has peaks of 4.7 at 6.1 eV, 6.3 at 7.2 eV, 6.3 at 9.5 eV and 5.6 at 10.8 eV."]}, "run_times": {"this_property": ["HSE06 single point with band energies (13 atoms, 50 k-points, bands at 3 k-points): 12 s on 16 vCPUs (AMD EPYC).", "r²SCAN single point with independent-particle optics (13 atoms, 128 k-points, 126 bands, k·p interpolation between the k-points): 59 s on 4 vCPUs (AMD EPYC).", "r²SCAN single point with independent-particle optics (13 atoms, 128 k-points, 1 k-point for the optics, 55 empty bands): 23 s on 4 vCPUs (AMD EPYC).", "Together these used 8.7 vCPU-minutes."]}}